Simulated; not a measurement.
{"formula": "Ba2InAsSe5", "space_group": "Cmc2_1", "property": "refractive index and optical absorption", "method": {"name": "r²SCAN+rVV10 by independent particles, moved to HSE06's gap, without excitons, local fields, phonons or spin–orbit coupling", "program": "dft", "known_error": "In our tests on 54 crystals with direct gaps over 1.2 eV, it missed the refractive index measured below the gap by 3% on average, while Abbe numbers were about a quarter too high, and absorption near the edge was often only half the measured."}, "notes": ["The onsets share the error of HSE06's gap. In our tests on 150 semiconductors to which it gave 1 to 4 eV, HSE06 missed the measured gap by 0.3 eV on average, and was up to about 1 eV too narrow in ionic ones.", "The remaining notes are on the crystal's structure and ground state.", "The gap in r²SCAN+rVV10 is typically 20 to 30% too narrow, by our tests."], "caution": "Some of these results are doubtful; see the notes after them.", "values": {"refractive_index_at_long_wavelengths": 2.82, "electronic_permittivity": 7.93, "refractive_index_at_589_nm": 3.31, "refractive_index_at_589_nm_by_polarisation": {"along a": 3.66, "along b": 2.89, "along c": 3.35}, "birefringence_at_long_wavelengths": 0.389, "birefringence_at_589_nm": 0.769, "abbe_number": null, "onset_of_direct_absorption_at_1_per_μm_eV": 2.19, "onset_above_band_gap_eV": 0.53, "onset_of_direct_absorption_at_10_per_μm_eV": 2.54, "direct_absorption_at_589_nm_per_μm": 0.28, "efficiency_of_an_ideal_solar_cell_0.5_μm_thick_by_direct_absorption_percent": 13.6}, "structure": {"cell": {"a": 4.229, "b": 18.845, "c": 13.047}, "sites": [["Ba", "4a", 0, 0.1144, 0], ["Ba", "4a", 0, 0.1316, 0.3877], ["In", "4a", 0, 0.435, 0.2384], ["As", "4a", 0, 0.2229, 0.6702], ["Se", "4a", 0, 0.0443, 0.627], ["Se", "4a", 0, 0.2832, 0.0411], ["Se", "4a", 0, 0.3064, 0.3191], ["Se", "4a", 0, 0.3495, 0.6913], ["Se", "4a", 0, 0.4974, 0.9087]], "relaxed_in": "r²SCAN+rVV10", "starting_structure": "a calculated one from the Alexandria database"}, "ground_state": {"method": "r²SCAN+rVV10", "program": "dft", "energy_above_hull_meV_per_atom": 36, "magnetic_order": "none"}, "notes_on_the_results": {"notes": ["Every transition is moved up by 0.45 eV, which makes the least direct gap 2.06 eV, as in HSE06. The band gap in HSE06 is 1.66 eV, and without phonons nothing is absorbed between the two.", "The transition across r²SCAN+rVV10's least direct gap, at Γ, is weak: its Kane energy 2|p|²/m is 0.10 eV, as a mean over polarisations (0.00 along a, 0.00 along b and 0.30 along c). The first transition at that point whose mean Kane energy is 1 eV or more lies 0.29 eV higher.", "Some polarisation reaches 1 per μm at 2.12 eV, and at 2.29 eV all of them do, a spread of 0.17 eV. By axis, it is first reached at 2.25 eV along a, 2.29 eV along b and 2.12 eV along c.", "Up to 9 eV, the mean ε₂, smoothed by 0.1 eV, has peaks of 12 at 3.8 eV and 7.8 at 6.3 eV.", "Light of 589 nm lies above the direct gap, so the index there is the real part of a complex one, which we haven't tested and which can change fast with the wavelength. The mean index rises by 0.6978 from 656 to 486 nm, for an Abbe number of 3.3, which doesn't count, since the crystal absorbs at or near those wavelengths.", "Sunlight (AM1.5G) offers 23.8 mA/cm² above the band gap of 1.66 eV, of which a film 500 nm thick on a mirror, with no reflection at its front, absorbs 11.1 by direct transitions. With only the radiative loss of a perfect absorber with that gap, a film's efficiency would be 13.6%. With so indirect a gap a real film also absorbs with a phonon's help, as silicon does, and could be far more efficient."]}, "run_times": {"this_property": ["HSE06 single point with band energies (18 atoms, 40 k-points, bands at 4 k-points): 65 s on 32 vCPUs (AMD EPYC).", "r²SCAN+rVV10 single point with independent-particle optics (18 atoms, 40 k-points, 20-point k-mesh for the optics, 240 bands, k·p interpolation between the k-points): 2.4 min on 4 vCPUs (AMD EPYC).", "r²SCAN+rVV10 single point with independent-particle optics (18 atoms, 40 k-points, 1 k-point for the optics, 54 empty bands): 78 s on 4 vCPUs (AMD EPYC).", "Together these used 49 vCPU-minutes."]}}